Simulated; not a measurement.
{"formula": "HfPd2Si2", "space_group": "I4/mmm", "property": "orbital make-up of the electronic states", "method": {"name": "r²SCAN, with Löwdin's projections of the states", "program": "our DFT code", "known_error": "In our tests on 61 crystals, our DFT code and VASP agreed within 0.05 eV on a centre and 1 point on a share nine times in ten, but another choice of orbitals often changes a share by 10 to 60% of itself, and typically moves a centre by 0.1 eV, or by 0.3 for an early metal's d and 0.7 for a metal's p."}, "notes": ["Our DFT code projects the states on free atoms' orbitals, made orthogonal by Löwdin's method, and our own script averages over energy, so counts and shares are approximate.", "A shell's centre is the mean energy of the middle 80% of its filled states, over all its element's atoms, and its marks are the means around their 10% and 90% points. Its count includes its share of the bonds, so a formally empty shell has one too.", "Energies are from the Fermi level, and states are counted down to −12 eV, or −17 for Hf 5d and Si 3p. A shell may have gaps between its marks, so its centre is a mean and needn't be a level. Weight in a distant band can pull a mark far out, and the centre too.", "Densities of states are of both spins, and are converged to about 5%, except beside narrow peaks and in dips. Those at the Fermi level are averaged over about 0.1 eV, so beside a steep edge they take in its tail.", "The rest of the states lies in shells that aren't named, such as most elements' outer s, or in no orbital, as between the atoms. Most metals' empty p shells aren't projected on, so their neighbours' counts and shares take in part of that weight.", "These states are calculated without spin–orbit coupling, which would split Hf 5d."], "values": {"filled_shells": {"Hf 5d": {"electrons_per_atom": 3.0, "centre_eV": -2.7, "lower_mark_eV": -7.4, "upper_mark_eV": -0.4}, "Pd 4d": {"electrons_per_atom": 9.3, "centre_eV": -4.28, "lower_mark_eV": -6.4, "upper_mark_eV": -2.0}, "Si 3p": {"electrons_per_atom": 3.0, "centre_eV": -4.42, "lower_mark_eV": -7.6, "upper_mark_eV": -1.1}}, "states_at_the_fermi_level_per_eV_per_atom": 0.42, "mean_states_per_eV_per_atom_in_ranges_from_the_fermi_level": {"−1.5 to 0 eV": 0.46, "−0.3 to 0 eV": 0.51, "0 to 0.3 eV": 0.4, "0 to 1.5 eV": 0.31}, "shares_at_the_fermi_level_percent": {"Hf 5d": 39, "Pd 4d": 30, "Si 3p": 22, "the rest": 10}, "states_at_the_fermi_level_per_eV_per_atom_of_its_element": {"Hf 5d": 0.82, "Pd 4d": 0.32, "Si 3p": 0.23}}, "structure": {"cell": {"a": 3.911, "c": 10.204}, "sites": [["Hf", "2a", 0, 0, 0], ["Pd", "4d", 0, 0.5, 0.25], ["Si", "4e", 0, 0, 0.3894]], "relaxed_in": "r²SCAN", "starting_structure": "a calculated one from the Alexandria database"}, "ground_state": {"method": "r²SCAN", "program": "our DFT code", "energy_above_hull_meV_per_atom": 81, "magnetic_order": "none"}, "notes_on_the_results": {"notes": ["Within 1.5 eV of the Fermi level the density of states, per eV and atom and averaged over about 0.1 eV, is highest (0.58) at the lower end of that range. Within 1.5 eV of the Fermi level it is lowest (0.23) at +1.40 eV."]}, "run_times": {"this_property": ["Our DFT code, r²SCAN single point with density of states (5 atoms, 10×10×10 k-mesh, 18×18×18 k-mesh for the density of states): 61 s on 4 vCPUs (Intel Xeon)."]}}